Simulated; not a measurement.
{"formula": "Ba4Cu3TiO9", "space_group": "Pm-3n", "property": "band gap", "method": {"name": "HSE06, without phonons or spin–orbit coupling", "program": "dft", "known_error": "In our tests on nine magnetic oxides of copper, HSE06's gap was always wider than the measured one, by 1.4 eV on average."}, "notes": ["Excitations within a partly filled d shell can absorb light far below this gap.", "The remaining notes are on the crystal's structure and ground state.", "r²SCAN can choose the wrong magnetic order, or give one to a crystal that really has none."], "values": {"band_gap_eV": 2.67, "gap_type": "indirect", "valence_top_at": "R", "conduction_bottom_at": "Γ", "least_direct_gap_eV": 2.94, "least_direct_gap_at": "M", "sizes_of_the_largest_moments_within_atomic_spheres_μB": {"Cu": 0.66}}, "structure": {"cell": {"a": 7.876}, "sites": [["Ba", "8e", 0.25, 0.25, 0.25], ["Cu", "6b", 0, 0.5, 0.5], ["Ti", "2a", 0, 0, 0], ["O", "6c", 0.25, 0, 0.5], ["O", "12f", 0.2538, 0, 0]], "relaxed_in": "r²SCAN", "starting_structure": "a calculated one from the Materials Project"}, "ground_state": {"method": "r²SCAN", "program": "dft", "energy_above_hull_meV_per_atom": 23, "band_gap_eV": 0.71, "magnetic_order": "antiferromagnetic"}, "run_times": {"this_property": ["HSE06 single point with band energies (34 atoms, 3×3×3 k-mesh, bands at 3 k-points, spin-polarised): 53 s on 32 vCPUs (AMD EPYC)."]}}